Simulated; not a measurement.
{"formula": "Rb4AuCl3", "space_group": "Cmmm", "property": "Mössbauer parameters", "of": {"nucleus": "197Au"}, "method": {"name": "r²SCAN+rVV10", "program": "dft", "known_error": "Those of linear gold(I) were 11 to 38% too small, and those of square-planar gold(III) up to 1.9 mm/s off, most of all where the measured one is near zero."}, "notes": ["Spin–orbit coupling is left out, which can move the gradients at and beside Au. In our tests it moved some heavy elements' by next to nothing, and Bi's in Bi₂Se₃ by over half.", "Where the asymmetry is near 1, the signs and Vzz's axis say little.", "The line was fitted to shifts from −1.47 to +2.45 mm/s, so one outside that range may be further off.", "The remaining notes are on the crystal's structure and ground state.", "In our tests on compounds of Rh, Ir, Pd, Pt or Au with oxygen or a halogen, the gap in r²SCAN+rVV10 was typically 30 to 50% narrower than HSE06's, which may itself be too wide.", "With spin–orbit coupling a gap in r²SCAN+rVV10 is usually too narrow, so it needn't be nearer the real one than the gap without."], "structure": {"cell": {"a": 9.409, "b": 13.249, "c": 4.661}, "sites": [["Rb", "4g", 0.2405, 0, 0], ["Rb", "4j", 0, 0.2457, 0.5], ["Au", "2c", 0.5, 0, 0.5], ["Cl", "2d", 0, 0, 0.5], ["Cl", "4e", 0.25, 0.25, 0]], "relaxed_in": "r²SCAN+rVV10", "starting_structure": "a calculated one from the Alexandria database"}, "values": {"sites": {"Au": {"isomer_shift_mm_per_s": null, "quadrupole_splitting_mm_per_s": -0.12, "Vzz_1e21_V_per_m2": -1.04, "asymmetry": 0.88, "Vzz_axis": "along c"}}}, "ground_state": {"method": "r²SCAN+rVV10", "program": "dft", "energy_above_hull_meV_per_atom": 39, "magnetic_order": "none"}, "notes_on_the_results": {"notes": ["The parameters are for atoms at rest. Velocities are for the γ ray of 77.3 keV. The splitting has the sign of eQVzz, for the ground level's tabulated quadrupole moment Q of +547 mb (Stone, IAEA, INDC(NDS)-0833, 2021).", "At Au the isomer shift comes out as +9.00 mm/s.", "By Löwdin's projections in the DFT code, Au's d orbitals hold 9.96 electrons, and dxy + dx²−y² − (dxz + dyz)/2 − dz² is 0.00, with z along the axis of Vzz. These counts move charge from anions to cations, so they compare only between sites with like neighbours, and to about 0.03 electron. A positive imbalance makes Vzz more positive, but uneven p orbitals, which aren't counted, often outweigh it.", "The isomer shift is against a source in Pt, from the density at the nucleus by a straight line that is fitted to the measured shifts of 12 sites. It misses those by nearly a fifth of their range, so the shift isn't given as a value."]}, "run_times": {"this_property": ["r²SCAN+rVV10 single point with electric field gradients (8 atoms, 128 k-points): 21 s on 4 vCPUs (Intel Xeon).", "r²SCAN+rVV10 single point (8 atoms, 128 k-points): 32 s on 4 vCPUs (Intel Xeon).", "Together these used 3.5 vCPU-minutes."]}}